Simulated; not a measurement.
{"formula": "HoPtSb", "space_group": "F-43m", "property": "refractive index and optical absorption", "method": {"name": "r²SCAN by independent particles, moved to HSE06's gap, without excitons, local fields, phonons or spin–orbit coupling", "program": "our DFT code", "known_error": "In our test on PbTe, whose gap spin–orbit coupling nearly closes, this method falsely made it a solar cell of 28% efficiency."}, "notes": ["The 4f electrons of Ho are held in the core, so every transition from or to them is missing, and the real crystal can absorb light below these onsets.", "The remaining notes are on the crystal's structure and ground state.", "Ho is calculated as trivalent, with its 4f electrons held in the core, so their moment and levels are left out. Its PAW file is pslibrary's, regenerated with an added f projector that was set by agreement with VASP.", "The ground state's band edges weren't searched for again with spin–orbit coupling, so its gap with that may be too wide. The ground state's two gaps alone don't show whether spin–orbit coupling has inverted the bands.", "With spin–orbit coupling a gap in r²SCAN is usually too narrow, unless the bands are inverted, so it needn't be nearer the real one than the gap without.", "The ground state's values with spin–orbit coupling are our DFT code's without it, plus the changes that VASP finds in r²SCAN, since our DFT code can't add it with our PAW files that hold 4f electrons in the core."], "caution": "Some of these results are doubtful; see the notes after them.", "values": {"refractive_index_at_long_wavelengths": 4.01, "electronic_permittivity": 16.1, "refractive_index_at_589_nm": 4.77, "abbe_number": null, "onset_of_direct_absorption_at_1_per_μm_eV": 0.79, "onset_above_band_gap_eV": 0.06, "onset_of_direct_absorption_at_10_per_μm_eV": 1.56, "direct_absorption_at_589_nm_per_μm": 25, "efficiency_of_an_ideal_solar_cell_0.5_μm_thick_by_direct_absorption_percent": 23.0}, "structure": {"cell": {"a": 6.548}, "sites": [["Ho", "4a", 0, 0, 0], ["Pt", "4c", 0.25, 0.25, 0.25], ["Sb", "4b", 0.5, 0.5, 0.5]], "relaxed_in": "r²SCAN", "starting_structure": "a calculated one from the Materials Project"}, "ground_state": {"method": "r²SCAN", "program": "our DFT code", "energy_above_hull_meV_per_atom": 0, "magnetic_order_without_4f_moments": "none"}, "notes_on_the_results": {"notes": ["Spin–orbit coupling takes much of r²SCAN's gap, so this spectrum, which lacks it, may be far from the real one.", "Every transition is moved up by 0.33 eV, which makes the least direct gap 0.73 eV, as in HSE06. That is also its band gap.", "The transition across r²SCAN's least direct gap, at Γ, is allowed: its Kane energy 2|p|²/m is 8.79 eV, as a mean over polarisations. That is summed over the 3 transitions within about 0.03 eV of the lowest.", "Up to 8 eV, the mean ε₂, smoothed, has peaks of 23 at 3.0 eV, 15 at 4.8 eV and 12 at 6.8 eV.", "Light of 589 nm lies above the direct gap, so the index there is the real part of a complex one, which we haven't tested and which can change fast with the wavelength. The index rises by 0.0993 from 656 to 486 nm, for an Abbe number of 37.9, which doesn't count, since the crystal absorbs at or near those wavelengths.", "Sunlight (AM1.5G) offers 59.1 mA/cm² above the band gap of 0.73 eV, of which a film 500 nm thick on a mirror, with no reflection at its front, absorbs 55.6. With only the radiative loss of a perfect absorber with that gap, a film's efficiency would be 23.0%.", "Spin–orbit coupling, which is left out, may take much of so narrow a gap or invert it, which would make this spectrum's edge false.", "The onsets share the error of HSE06's gap. We have no test on a narrow gap among heavy atoms with 4f electrons in the core, and in our tests on 56 compounds of Tl, Pb or Bi, HSE06 without spin–orbit coupling missed the measured gap by 0.5 eV on average, and was usually too wide.", "The remaining notes are on the crystal's structure and ground state.", "Without spin–orbit coupling, a narrow gap in r²SCAN of a compound of Sb, Te, Hg or Tl can be too wide as well as too narrow."]}, "run_times": {"this_property": ["Our DFT code, HSE06 single point (3 atoms, 6×6×6 k-mesh): 9 s on 16 vCPUs (AMD EPYC).", "Our DFT code, r²SCAN single point with independent-particle optics, 2 runs (3 atoms, 432 k-points): 7 s (1 k-point for the optics, 15 empty bands) and 19 s (24 empty bands) on 4 vCPUs (AMD EPYC).", "Together these used 4.1 vCPU-minutes."]}}